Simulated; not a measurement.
{"formula": "Rb2Bi2(SeO3)3F2", "space_group": "Cm", "property": "point defect", "of": {"defect": "Cl on O's site", "site": ["O", "4b", 0.3092, 0.2237, 0.0357]}, "method": {"name": "r²SCAN supercell at one k-point, searched from several starting structures in PBEsol, corrected for its size, and set against HSE06's band edges", "program": "VASP 6.6.1, with our DFT code for the band edges and the permittivity, and pydefect 0.10.1 for the correction"}, "notes": ["Only the nearest neighbours are listed, so longer bonds may be left out. In such a compound of Bi, HSE06's gap may be too wide as well as too narrow, and the levels' depths err with it. The edges' error also passes into the formation energies of charged states, and of those with a shallow or localised carrier.", "The remaining notes are on the crystal's structure and ground state.", "With spin–orbit coupling a gap in r²SCAN is usually too narrow, so it needn't be nearer the real one than the gap without."], "caution": "Some of these results are doubtful; see the notes after them.", "structure": {"cell": {"a": 13.189, "b": 5.971, "c": 7.719, "beta": 92.91}, "sites": [["Rb", "2a", 0, 0, 0], ["Rb", "2a", 0.4246, 0, 0.3419], ["Bi", "2a", 0.1151, 0, 0.5226], ["Bi", "2a", 0.7115, 0, 0.1821], ["Se", "2a", 0.3088, 0, 0.8973], ["Se", "2a", 0.6117, 0, 0.7498], ["Se", "2a", 0.8432, 0, 0.5623], ["O", "2a", 0.1878, 0, 0.8135], ["O", "2a", 0.5843, 0, 0.9635], ["O", "2a", 0.9415, 0, 0.4246], ["O", "4b", 0.0378, 0.2849, 0.6683], ["O", "4b", 0.2723, 0.2842, 0.4775], ["O", "4b", 0.3092, 0.2237, 0.0357], ["F", "4b", 0.0973, 0.2522, 0.2669]], "relaxed_in": "r²SCAN", "starting_structure": "a measured one from the Crystallography Open Database"}, "values": {"host_band_gap_eV": 4.53, "stable_charges": [1, 0, -1], "further_charges_may_be_stable": true, "transition_levels": [{"charges": "+1/0", "above_valence_band_eV": 2.04, "below_conduction_band_eV": 2.48}, {"charges": "0/-1", "above_valence_band_eV": 2.62, "below_conduction_band_eV": 1.9}], "formation_energy_with_fermi_level_at_valence_band_top_eV": {"+1": -0.42, "0": 1.62, "-1": 4.24}, "formation_energy_with_fermi_level_in_mid_gap_eV": 1.62, "growth_for_these_energies": {"favours_the_defect": "most", "chemical_potentials_from_elements_at_0_K_eV": {"Cl": -1.2, "O": -1.24}, "in_equilibrium_with": ["Cl₂ gas at 1000 K and 1 bar", "elemental Se", "solid RbBi₂(SeO₃)F₅", "solid RbCl from the Materials Project", "solid BiOCl from the Materials Project"]}, "unpaired_electrons": {"+1": 0, "0": 1, "-1": 0}, "capture_of_a_carrier": {"charge_before": 1, "captures": "electron", "zero_phonon_line_eV": 2.48, "relaxation_energy_eV": 1.49, "mean_phonon_energy_meV": 51, "huang_rhys_factor": 29.2, "classical_barrier_to_nonradiative_capture_eV": 0.17, "emission_peak_if_radiative_eV": 0.99, "emission_width_at_300_K_eV": 0.75}}, "ground_state": {"method": "r²SCAN", "program": "our DFT code", "energy_above_hull_meV_per_atom": 0, "magnetic_order": "none"}, "notes_on_the_results": {"notes": ["Charges from +1 to −3 were calculated, in a supercell of 54 atoms whose images lie 9.8 Å apart. There, at one mean-value k-point, away from Γ, VASP relaxed 20 defect structures with PBEsol, and then, with r²SCAN, the best at each charge that the defect held. A relaxation stops, often at its first step in the second functional, once it is predicted to gain under 4 meV more in the first or 8 meV in the second, and that gain is counted. One that runs out of steps may have up to 50 meV left. The size correction (after Kumagai and Oba) uses a static permittivity of 11 to 39 by axis. Of three sites it is on the one that is lowest at a charge of +1, by 0.04 and 0.10 eV in PBEsol. Its other charges were started only there, and on another site its levels may differ. Of the six sites that O has, only three were calculated.", "Aligned by the mean electrostatic potential, HSE06's valence-band top lies 0.51 eV below r²SCAN's, and its conduction-band bottom 0.27 eV above r²SCAN's, whose gap is 3.75 eV with the supercell's settings. These values leave out spin–orbit coupling, which narrows the ground state's gap by 0.69 eV. Unless it is said below, a deep level stays put while those edges move, so its depth changes by that edge's shift.", "At a charge of +1, it has 1 Se at 2.32 Å, 1 Bi at 2.88 Å and 2 Rb at 3.04 to 3.33 Å, where O had 1 Se at 1.71 Å, 1 Bi at 2.41 Å and 2 Rb at 3.04 Å, and lies 0.5 Å off the site. At a charge of 0, with one unpaired electron and 50% of the atoms' spin on one Se, it has 1 Bi at 2.61 Å, 1 Se at 2.82 Å, 2 Rb at 3.04 to 3.33 Å and 1 O at 3.06 Å, where O had 1 Se at 1.71 Å, 1 Bi at 2.41 Å, 1 O at 2.65 Å and 2 Rb at 3.04 Å, and lies 0.5 Å off the site, and one Se atom has moved 0.9 Å away from the defect's site. At a charge of −1, it has 1 Bi at 2.60 Å, 2 O at 2.90 to 3.10 Å, 2 Rb at 2.97 to 3.27 Å and 1 Se at 3.12 Å, where O had 1 Se at 1.71 Å, 1 Bi at 2.41 Å, 2 O at 2.66 Å and 2 Rb at 3.04 Å, and lies 0.5 Å off the site, and one Se atom has moved 1.2 Å away from the defect's site. At a charge of −3, it has 1 Bi at 2.72 Å, 1 Se at 2.90 Å, 3 O at 3.08 to 3.25 Å and 2 Rb at 3.09 to 3.34 Å, where O had 1 Se at 1.71 Å, 1 Bi at 2.41 Å, 3 O at 2.65 to 3.30 Å and 2 Rb at 3.04 Å, and lies 0.5 Å off the site, and one Se atom has moved 1.5 Å away from the defect's site.", "At a charge of +1 the defect can capture an electron from the conduction-band bottom, which frees 2.48 eV. The atoms then move, by 4.5 amu^½ Å in mass-weighted distance, and give 1.49 eV to phonons, so the emission peaks at 0.99 eV. Of that relaxation, 0.46 eV is the correction for the cell's size, mostly for the ions' polarisation beyond it. The motion and its forces are only those within the cell. By the forces that set off that motion, the phonons' mean energy is 51 meV, and so the Huang–Rhys factor is 29. That makes the band 0.65 eV wide at half its height in the cold, and 0.75 eV at 300 K. The two states' parabolas cross 0.17 eV up, which is the classical barrier to capture without light. Any error in HSE06's gap passes into these energies. Stiff modes rule the phonons' mean energy, so the Huang–Rhys factor is a lower bound. The electron is taken from its band's edge, though by this method it first traps itself in this crystal, by 1.20 eV, which would lower the zero-phonon line by as much. In our tests in GaN, this method's emission peaks were 0.15 to 0.9 eV too low.", "At a charge of −3, but for the move of the conduction-band bottom to HSE06's, electrons are bound hardly more deeply than in the perfect crystal, if at all, and may lie on the host. So that charge isn't counted. Whether a charge more negative than −1 is stable isn't known, since that turns on an energy that this method can't give.", "These numbers aren't settled, and are only for information. With the Fermi level at the valence-band top, the formation energy came out at 7.97 eV at a charge of −2 and 11.09 eV at −3. Counted from the valence-band top, the runs put the level (−1/−3) at 3.42 eV.", "Cl₂, F₂ and O₂ are taken as no richer than at 1000 K and 1 bar, and all else is at 0 K. With the Fermi level less than 0.42 eV above the valence-band top, or less than 0.29 eV below the conduction-band bottom, its energy is below zero, so it would form until it had pushed the Fermi level back. The supercell's shape and volume were held, and the strain around this Cl reaches its images, so the formation energies may be too high or too low.", "The remaining notes are on the crystal's structure and ground state.", "Without spin–orbit coupling, a wide gap in r²SCAN of an oxide of Bi is typically within about 10% of the measured edge of absorption."], "on_the_method": {"known_error": "Twenty donors' levels were 0.15 eV from measured ones on average, but the seven deeper than 0.1 eV were 0.4 off and the worst 1.4; formation energies were 0.5 eV off for Schottky and Frenkel pairs, nearly all in halides, and a like calculation of neutral oxygen vacancies was 0.8 eV off."}}, "run_times": {"this_property": ["Our DFT code, r²SCAN single point (18 atoms, 36 k-points): 13 s on 4 vCPUs (AMD EPYC).", "Our DFT code, HSE06 single point with band energies (18 atoms, 30 k-points, bands at 3 k-points): 82 s on 16 vCPUs (AMD EPYC).", "Our DFT code, r²SCAN single point with band energies (18 atoms, 75 k-points, bands at 4 k-points): 53 s on 4 vCPUs (Intel Xeon).", "Our DFT code, r²SCAN DFPT Γ-point phonons, permittivity and Born charges with their ground state (18 atoms, 36 k-points, further k-points of its own for the field's response): 70 s on 16 vCPUs (AMD EPYC).", "pydefect, finite-size charge corrections, 22 runs: 2 to 4 s each on 4 vCPUs, summing to 57 s.", "Its runs, timed or not, include those on the perfect crystal, and any on an element, but not those behind its hull of competing phases."]}}